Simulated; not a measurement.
{"formula": "SrCu5As3", "space_group": "Cmcm", "property": "relaxed structure and formation energy", "method": {"name": "r²SCAN", "program": "dft", "known_error": "On compounds other than oxides and halides in our tests, it missed measured formation enthalpies by 0.06 eV per atom and volumes by 1.6% on average. Its competing phases and elements may have used any of our builds. Put on one zero, their energies agreed within 0.13 meV per atom in nine of ten, but about one magnetic run in fifty ended in another state."}, "notes": ["A learned potential took the relaxation's first steps, and DFT finished it. No distortion of lower symmetry was looked for, except any that an order of spins or orbitals brings, so the crystal may be unstable against one.", "The hull is built from a list of measured and predicted phases of these elements, in the same method. Most of those were relaxed by a learned potential and then loosely by DFT, which in a few left the potential's cell as it was.", "In our tests the cohesive energies of 22 transition metals missed by 0.4 eV per atom on average, and a compound carries its elements' errors in proportion.", "The states at the Fermi level are averaged over about 0.1 eV.", "A label such as Cu1 counts that element's sites, in the structure's order.", "The formation energy is relative to fcc Sr (ferromagnetic in r²SCAN, unlike the real metal; the moments lower that metal by about 8 meV per Sr atom), fcc Cu and black As (not its usual form).", "Our list of phases has no other structure of this formula, so none was compared."], "structure": {"cell": {"a": 3.932, "b": 12.55, "c": 12.138}, "sites": [["Sr", "4c", 0, 0.1644, 0.25], ["Cu", "4a", 0, 0, 0], ["Cu", "8f", 0, 0.1876, 0.5623], ["Cu", "8f", 0, 0.446, 0.1457], ["As", "4c", 0, 0.8803, 0.25], ["As", "8f", 0, 0.3784, 0.5493]], "relaxed_in": "r²SCAN", "before_relaxation": {"source": "a guess, made by putting other elements into another crystal's structure, and relaxing or resizing it with learned potentials", "space_group": "Cmcm", "cell": {"a": 3.929, "b": 12.552, "c": 12.178}, "sites": [["Sr", "4c", 0, 0.166, 0.25], ["Cu", "4a", 0, 0, 0], ["Cu", "8f", 0, 0.1883, 0.562], ["Cu", "8f", 0, 0.4461, 0.1458], ["As", "4c", 0, 0.8818, 0.25], ["As", "8f", 0, 0.3794, 0.5489]]}}, "values": {"formation_energy_eV_per_atom": -0.343, "energy_above_hull_meV_per_atom": 1, "cohesive_energy_eV_per_atom": 3.66, "band_gap_eV": 0.0, "states_at_fermi_level_per_eV_per_atom": 0.34, "unenhanced_sommerfeld_coefficient_mJ_per_K2_per_mol_of_atoms": 0.8, "density_g_per_cm3": 6.99, "volume_Å3_per_atom": 16.64, "magnetic_order": "none", "dimensions_of_bonding": 3, "is_polar": false, "nearest_neighbours_Å": {"Cu–As": 2.4, "Cu–Cu": 2.47, "Sr–As": 3.18}, "neighbours": {"Sr": "7 As (4 at 3.18, 2 at 3.35 and 1 at 3.57 Å) and 14 Cu at 3.54 to 3.80 Å", "Cu1": "6 Cu (2 at 2.47 and 4 at 2.73 Å) and 4 As at 2.56 Å [2 more As at 3.39 Å]", "Cu2": "4 As (1 at 2.40, 1 at 2.43 and 2 at 2.53 Å) and 5 Cu (1 at 2.47, 2 at 2.78 and 2 at 2.93 Å) [CuAs₄ tetrahedron, angles 102 to 114°]", "Cu3": "4 As (2 at 2.48, 1 at 2.49 and 1 at 2.51 Å) and 5 Cu (1 at 2.53, 2 at 2.73 and 2 at 2.78 Å)", "As1": "6 Cu (2 at 2.43 and 4 at 2.48 Å) and 3 Sr (2 at 3.35 and 1 at 3.57 Å)", "As2": "7 Cu at 2.40 to 2.56 Å and 2 Sr at 3.18 Å"}, "shortest_distances_of_other_pairs_Å": {"Sr–Sr": 3.93}, "lowest_mixture_of_other_formulas": [{"formula": "SrCu8As4", "space_group": "I4/m", "share_of_atoms": 0.722, "formation_energy_eV_per_atom": -0.242, "structure_is_by_analogy": true}, {"formula": "SrCu2As2", "space_group": "P4/nmm", "share_of_atoms": 0.278, "formation_energy_eV_per_atom": -0.609, "structure_is_by_analogy": true}], "energy_above_that_mixture_meV_per_atom": 1}, "notes_on_the_results": {"notes": ["Through its 7 As, Sr shares faces with 2 Sr, edges with 14 Cu, and corners with 4 Sr and 18 Cu. Through its 4 As, Cu1 shares edges with 2 Sr and 8 Cu, and corners with 4 Sr and 8 Cu (Cu–As–Cu 128 to 132°). Through its 4 As, Cu2 shares edges with 3 Sr and 5 Cu, and corners with 3 Sr and 13 Cu (Cu–As–Cu 102 to 148°). Through its 4 As, Cu3 shares edges with 3 Sr and 6 Cu, and corners with 4 Sr and 10 Cu (Cu–As–Cu 105 to 148°).", "The relaxed crystal is itself among the listed phases, one built by analogy with a form of SrCu₅P₃.", "No lower state came from starting with parallel spins."]}, "run_times": {"relaxation_and_ground_state": ["The learned potential PET-MAD, first guess at the structure, which DFT may not use (18 atoms): 11 s on 4 vCPUs (AMD EPYC).", "r²SCAN single point, 2 runs (18 atoms): 40 s (108 k-points, light settings) and 49 s (40 k-points, spin-polarised) on 4 vCPUs (Intel Xeon).", "r²SCAN single point, 3 runs (18 atoms): from 12 s (108 k-points, spin-polarised, light settings) to 29 s (324 k-points) on 16 vCPUs (Intel Xeon), summing to 55 s.", "r²SCAN relaxation (18 atoms, 180 k-points, 5 steps): 51 s on 16 vCPUs (Intel Xeon).", "r²SCAN single point with band energies (18 atoms, 180 k-points, bands at 147 k-points): 50 s on 16 vCPUs (Intel Xeon).", "Together these used 48 vCPU-minutes."]}}